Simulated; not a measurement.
{"formula": "CaMn2Ga9", "space_group": "P6/mmm", "property": "magnetic ground state among collinear orders", "method": {"name": "r²SCAN", "program": "dft", "known_error": "On metals of V to Ni other than oxides and halides in our tests, it told rightly whether a magnet has a net moment or is an antiferromagnet in 82 of 96, made strong magnets' net moments 14% too large on average, and gave moments to 13 of 22 that have no magnetic order. Its competing phases and elements may have used any of our builds. Put on one zero, their energies agreed within 0.13 meV per atom in nine of ten, but about one magnetic run in fifty ended in another state."}, "notes": ["The moments are spins alone, and a site's is that within a sphere whose radius is about 0.4 of its atom's shortest bond.", "Plain r²SCAN's moments in the antiferromagnetic metals that we tested were about right where the measured ones are large, but 1 to 2 μB too high where those are about 2 μB or less. Plain r²SCAN also gives moments, small or large, to many metals that have no magnetic order."], "caution": "Some of these results are doubtful; see the notes after them.", "values": {"magnetic_order": "antiferromagnetic", "kind_of_order_is_decided_in_this_method": true, "net_moment_μB_per_formula_unit": 0.0, "site_moments_μB": {"Mn": [2.31, -2.31]}, "list_of_orders": [{"order": "the ground state's order (spins opposed in none of the Mn–Mn pairs at 3.74 Å and all at 4.65 Å)", "energy_meV_per_magnetic_atom": -71}, {"order": "spins opposed in none of the Mn–Mn pairs at 3.74 Å and 2/3 at 4.65 Å", "energy_meV_per_magnetic_atom": -5.2}, {"order": "parallel spins", "energy_meV_per_magnetic_atom": 0}, {"order": "spins opposed in half of the Mn–Mn pairs at 3.74 Å and all at 4.65 Å", "energy_meV_per_magnetic_atom": 4.1}, {"order": "spins opposed in all of the Mn–Mn pairs at 3.74 Å and 1/3 at 4.65 Å", "energy_meV_per_magnetic_atom": 85}]}, "structure": {"cell": {"a": 8.115, "c": 3.712}, "sites": [["Ca", "1a", 0, 0, 0], ["Mn", "2c", "1/3", "2/3", 0], ["Ga", "3f", 0.5, 0, 0], ["Ga", "6m", 0.2024, 0.4048, 0.5]], "relaxed_in": "r²SCAN", "starting_structure": "a calculated one from the Alexandria database"}, "ground_state": {"method": "r²SCAN", "program": "dft", "energy_above_hull_meV_per_atom": 109}, "notes_on_the_results": {"notes": ["By their coarse meshes of k-points, the list's energies can be several meV off.", "Spins are parallel out to 3.71 Å, and opposed in all of the Mn–Mn pairs at 4.69 Å and in all at 5.98 Å. The spins form alternating (100) layers, 2.3 to 4.7 Å apart.", "This is the lowest state found from 20 collinear starts. The list's distances and energies, per Mn, are from rougher runs with fewer k-points, on the structure relaxed from parallel spins. With the two compared states relaxed and with the full k-points, this state lies 82 meV per Mn below parallel spins. The list leaves out further states, from +11.6 up."]}}